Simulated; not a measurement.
{"formula": "Mg7NiO8", "space_group": "P4/mmm", "property": "vacancy", "of": {"defect": "Ni vacancy", "charge": 0}, "method": {"name": "r²SCAN+U (U = 2.4 eV on Ni) supercell, relaxed in a fixed cell", "program": "dft", "known_error": ""}, "notes": ["It is in an antiferromagnetic supercell of 128 atoms that repeats every 11.9 Å.", "With a U, the energy of elemental Ni has a shift that is fitted to measured formation enthalpies.", "In the compound the chemical potential of Ni is at most its element's, and wherever it is lower, the vacancy costs less by as much.", "Only the neutral defect was calculated, though in a crystal with a gap a charged one may cost less.", "The remaining notes are on the crystal's structure and ground state.", "In our tests on oxides of divalent Mn or Ni, the gap in r²SCAN with a U was mostly too narrow, by up to 1.8 eV.", "r²SCAN+U can choose the wrong magnetic order, or give one to a crystal that really has none."], "values": {"formation_energy_with_its_atom_put_in_its_element_eV": 3.92, "element_as": "Ni's fitted energy", "change_of_net_moment_muB": 0.0}, "structure": {"cell": {"a": 4.203, "c": 8.399}, "sites": [["Mg", "1a", 0, 0, 0], ["Mg", "1b", 0, 0, 0.5], ["Mg", "1c", 0.5, 0.5, 0], ["Mg", "4i", 0, 0.5, 0.2513], ["Ni", "1d", 0.5, 0.5, 0.5], ["O", "2e", 0, 0.5, 0.5], ["O", "2f", 0, 0.5, 0], ["O", "2g", 0, 0, 0.2508], ["O", "2h", 0.5, 0.5, 0.2491]], "relaxed_in": "r²SCAN+U (U = 2.4 eV on Ni)", "starting_structure": "a calculated one, made by putting other elements into a structure from the Materials Project or the Crystallography Open Database and relaxing it with the learned potential PET-OMat"}, "ground_state": {"method": "r²SCAN+U", "program": "dft", "energy_above_hull_meV_per_atom": 1, "magnetic_order": "antiferromagnetic"}, "notes_on_the_results": {"notes": ["Relaxing moves the nearest atoms: 6 O by 0.11 to 0.26 Å outwards.", "The crystal's gap in r²SCAN+U is 4.09 eV, and the vacancy leaves 2.0 electrons in it, about 0.4 eV above the valence band, and 2.0 empty states in it, about 0.9 eV above the valence band, and 2.0 empty states in it, about 2.7 eV above the valence band, and 2.0 empty states in it, about 3.2 eV above the valence band, and 1.0 empty states in it, about 3.7 eV above the valence band.", "If Ni's charge in the crystal is +2, as was assumed, its vacancy leaves two holes. A U can hold them on single atoms, so relaxations were started with them on chosen atoms, and with none chosen. In the lowest, they go partly to 2 Ni at 4.2 Å from the empty site. The moment within those atoms' spheres is 1.0 μB, against 1.7 in the crystal. Of the three starts, two ended in that state. The start with none chosen ended with them on no single atom with a U, 0.09 eV higher. No start put a lone hole on a single anion. Other placements may be lower.", "One Ni lies 8.4 Å away, about as far as the supercell reaches, yet its bond to one O, which is 6.3 Å from the defect, goes from 2.10 to 2.22 Å. So the distortion may be that of the defect and its copies together, and a lone one's may differ. A learned potential (PET-OMat) gave DFT its first guess, and found no other low minimum by pushing the atoms around this vacancy. Two further starting structures for DFT had a new bond between two of the vacancy's anions. Those gave no clearly lower form. Also relaxed: the same site from a starting structure with bonded anions, 0.03 eV higher (its largest move is O's 0.25 Å and its highest filled level lies about 0.5 eV above the valence band)."]}, "run_times": {"this_property": ["The learned potential PET-OMat, relaxations of a supercell with a vacancy (127 atoms, 1 defect position): 2.1 min on 16 vCPUs (AMD EPYC).", "r²SCAN+U relaxation in a fixed cell, 10 runs (2×2×2 k-mesh, spin-polarised): from 42 s (127 atoms, 5 steps) to 7.0 min (127 atoms, 12 steps) on 16 vCPUs (AMD EPYC), summing to 35 min.", "r²SCAN+U single point, 2 runs (32 atoms, spin-polarised): 16 s (32 k-points) and 22 s (64 k-points) on 4 vCPUs (AMD EPYC).", "r²SCAN+U single point, 2 runs (127 atoms, 16 k-points, spin-polarised): 60 to 77 s each on 16 vCPUs (AMD EPYC).", "Together these used 11 vCPU-hours.", "Its runs, timed or not, include those on the perfect crystal, but not any shared ones behind its element's energy."]}}